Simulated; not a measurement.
{"formula": "Ni5O8", "space_group": "R-3m", "property": "Bader charges", "method": {"name": "r²SCAN+U (U = 2.4 eV on Ni), with Bader's analysis of the density", "program": "our DFT code", "known_error": "In our tests on over 100 crystals, our DFT code's and VASP's mean charges of an element differed by 0.01 e in the median, and by about 0.3 e at most, in perchlorates, where our DFT code's match a calculation with all the electrons."}, "notes": ["Sites are numbered by element in the order of the structure's list, and are given only where an element's atoms differ by 0.05 e or more.", "A Bader charge is not an oxidation state: in a salt it's usually smaller, and in an alloy it also counts how the atoms share the space.", "Our own script averages the atoms' charges, and gives any maximum of the density on a bond between two like atoms of a non-metal or metalloid to those atoms.", "The remaining notes are on the crystal's structure and ground state.", "In our tests on oxides of divalent Mn or Ni, the gap in r²SCAN with a U was mostly too narrow, by up to 1.8 eV.", "r²SCAN+U can choose the wrong magnetic order, or give one to a crystal that really has none."], "structure": {"cell": {"a": 5.65, "c": 14.461}, "sites": [["Ni", "3a", 0, 0, 0], ["Ni", "3b", 0, 0, 0.5], ["Ni", "9d", 0.5, 0, 0.5], ["O", "6c", 0, 0, 0.2322], ["O", "18h", 0.1537, 0.8463, 0.0973]], "relaxed_in": "r²SCAN+U (U = 2.4 eV on Ni)", "starting_structure": "a calculated one, made by putting other elements into a structure from the Materials Project or the Crystallography Open Database and relaxing it with the learned potential PET-OMat"}, "values": {"mean_charges_e": {"Ni": 1.46, "O": -0.91}, "charges_of_unlike_sites_e": {"Ni1": 1.38, "Ni2": 1.37, "Ni3": 1.52, "O1": -0.79, "O2": -0.95}, "mean_basin_volumes_Å3": {"Ni": 7.5, "O": 11.9}}, "ground_state": {"method": "r²SCAN+U", "program": "our DFT code", "energy_above_hull_meV_per_atom": 59, "magnetic_order": "ferrimagnetic"}, "notes_on_the_results": {"notes": ["The remaining notes are on the crystal's structure and ground state.", "Its opposed Ni moments are equal, as in an antiferromagnet, and it counts as ferrimagnetic only because no symmetry relates their sites."]}, "run_times": {"this_property": ["Our DFT code, r²SCAN+U single point with Bader charges (13 atoms, 7×7×7 k-mesh, spin-polarised): 61 s on 4 vCPUs (AMD EPYC)."]}}